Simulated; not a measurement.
{"formula": "K4Ge(P2S6)2", "space_group": "C2/c", "property": "relaxed structure and ground state", "method": {"name": "LDA", "program": "dft", "in_general": "The crystal is relaxed with density functional theory in a plane-wave PAW code, using LDA, the local density approximation, with spin. DFT starts from a learned potential's guess (PET-MAD or PET-OMat) where that lies near the starting structure, and from the starting structure too where the guess goes far. A few collinear magnetic orders are tried wherever a moment survives, and the relaxation keeps the starting symmetry unless such an order lowers it. All this is at 0 K, for perfectly ordered crystals, without zero-point energy, spin–orbit coupling, a Hubbard U or long-range dispersion forces.", "caveats": ["Its PAW files were made for PBE, and in tests two programs' LDA formation energies typically differed by 0.01 eV per atom, and by 0.02 in oxides."]}, "values": {"volume_Å3_per_atom": 23.3, "density_g_per_cm3": 2.5, "formation_energy_eV_per_atom": -0.694, "band_gap_eV": 1.88, "least_direct_gap_eV": 1.94, "magnetic_order": "none"}, "structure": {"cell": {"a": 11.521, "b": 7.576, "c": 22.695, "beta": 98.95}, "sites": [["K", "8f", 0.0927, 0.0993, 0.186], ["K", "8f", 0.1844, 0.4726, 0.5446], ["Ge", "4e", 0, 0.5536, 0.25], ["P", "8f", 0.0961, 0.276, 0.876], ["P", "8f", 0.1518, 0.4407, 0.3841], ["S", "8f", 0.0399, 0.2999, 0.422], ["S", "8f", 0.0739, 0.3125, 0.6768], ["S", "8f", 0.0811, 0.2003, 0.957], ["S", "8f", 0.1494, 0.3809, 0.2909], ["S", "8f", 0.1935, 0.1357, 0.8279], ["S", "8f", 0.1817, 0.0662, 0.5777]], "relaxed_in": "LDA", "starting_structure": "a measured one from the Crystallography Open Database", "before_relaxation": {"space_group": "C2/c", "cell": {"a": 12.169, "b": 7.838, "c": 23.185, "beta": 100.19}, "sites": [["K", "8f", 0.0974, 0.0821, 0.1841], ["K", "8f", 0.1862, 0.4786, 0.5458], ["Ge", "4e", 0, 0.5367, 0.25], ["P", "8f", 0.0955, 0.2906, 0.874], ["P", "8f", 0.1473, 0.4357, 0.3834], ["S", "8f", 0.0406, 0.3019, 0.4192], ["S", "8f", 0.0655, 0.3275, 0.6797], ["S", "8f", 0.0764, 0.2097, 0.9511], ["S", "8f", 0.1413, 0.3722, 0.2922], ["S", "8f", 0.1899, 0.159, 0.8285], ["S", "8f", 0.1951, 0.0711, 0.5783]]}}, "measured": ["Measured at an unlisted temperature: a = 12.169 Å, b = 7.838 Å, c = 23.185 Å and β = 100.19° (Morris et al., Journal of the American Chemical Society, 2012; COD 4119038). The relaxed volume is 10.1% smaller. In the measured cell, the relaxed fractional coordinates put every atom within 0.19 Å of its measured place."], "notes_on_the_results": {"notes": ["Relaxed K₄Ge(P₂S₆)₂: space group C2/c, 42 atoms in the primitive cell, 23.30 Å³ per atom, 2.50 g/cm³", "Neighbours: K1 has 9 S at 3.07 to 3.72 Å [1 more S at 4.20 Å]. K2 has 10 S at 3.17 to 3.76 Å. Ge has 4 S (2 at 2.22 and 2 at 2.24 Å) [GeS₄ tetrahedron, angles 102 to 126°]. P1 and P2 have 3 S at 1.96 to 2.16 Å and 1 P at 2.24 Å. S1 has 1 P at 1.97 Å and 4 K (3 at 3.08 to 3.29 and 1 at 3.76 Å). S2 has 1 P at 2.15 Å, 1 Ge at 2.22 Å (P–S–Ge 93°) and 2 K at 3.13 and 3.64 Å. S3 has 1 P at 1.96 Å and 3 K (1 at 3.21, 1 at 3.28 and 1 at 3.69 Å). S4 has 1 P at 2.16 Å, 1 Ge at 2.24 Å (P–S–Ge 100°) and 3 K (1 at 3.19, 1 at 3.37 and 1 at 3.61 Å). S5 has 1 P at 1.99 Å and 4 K (2 at 3.23 to 3.26 and 2 at 3.70 to 3.72 Å). S6 has 1 P at 1.98 Å and 3 K (1 at 3.07, 1 at 3.17 and 1 at 3.39 Å). The shortest K–P distance is 3.61 Å, K–K 3.86 Å and K–Ge 3.95 Å.", "Formation energy: −0.694 eV per atom, from bcc K (space group Im-3m), Ge (space group Fd-3m), black P (space group Cmce; measured enthalpies usually start from red P or else from white P, which lies higher) and orthorhombic S₈ (space group Fddd).", "Magnetism: no moments survive from a start with parallel spins.", "Band gap (LDA): 1.88 eV, indirect, from a point near k = (0.37, 0, 0.38) to a point near k = (0, 0.19, 0). At their nearest, the two edges' k-points lie 0.29 Å⁻¹ apart. The least direct gap is 1.94 eV, at a point near k = (0, 0.13, 0). Here k is in the reciprocal axes of the conventional cell."]}, "run_times": {"this_calculation": ["The learned potential PET-MAD, first guess at the structure, which DFT may not use (42 atoms): 14 s on 4 vCPUs (AMD EPYC).", "LDA single point, 2 runs (42 atoms): 23 s (48 k-points) and 29 s (12 k-points, spin-polarised) on 16 vCPUs.", "LDA relaxation (42 atoms, 12 k-points, 10 steps): 21 s on 16 vCPUs (AMD EPYC).", "LDA single point with band energies, 3 runs (42 atoms, 12 k-points): from 10 s (bands at 15 k-points) to 26 s (bands at 39 k-points) on 16 vCPUs (AMD EPYC), summing to 54 s.", "Together these used 35 vCPU-minutes."]}}